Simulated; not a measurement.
{"series": "Reductive elimination of H–SH from MH3(SH), in the gas", "what_changes": "the central atom, M", "about": "These values are gathered from the members' own records, and the series may have further members that aren't given here. A pair of members is compared in the methods that have both. The methods disagree on it if two put it in opposite orders, each by more than any stated margin, and it's otherwise too close to tell if one is within that margin. Signs are counted likewise. A percentage is null where the mean size is within the margin. Agreement between methods doesn't show that they're right.", "quantities": [{"quantity": "the reaction's enthalpy at 298 K, in kJ/mol", "methods_and_checks": ["Single points, in Gaussian bases, on PBE0-D3(BJ) structures, with shared vibrational and spin–orbit terms. CCSD(T) is in a triple-zeta basis, with MP2's correction to quadruple zeta. A member may never have been made. The check that follows covers only the members that are marked as within it. On 16 measured enthalpies of reductive elimination (of H2, CH4, SiH4 or a halogen, mostly from groups 13 and 14), ωB97M-V is off by a mean of 11 kJ/mol (3.7%), and passes the marks that were set beforehand."], "members": [{"member": "SiH3(SH)", "ωB97M-V": 270.7, "PBE0-D3(BJ)": 289.3, "r²SCAN-D4": 296.3, "ωB97M(2)": 275.3, "CCSD(T)": 272.1}, {"member": "GeH3(SH)", "ωB97M-V": 178.6, "PBE0-D3(BJ)": 196.5, "r²SCAN-D4": 202.8, "ωB97M(2)": 189.8, "CCSD(T)": 183.8}, {"member": "SnH3(SH)", "ωB97M-V": 128.9, "PBE0-D3(BJ)": 136.9, "r²SCAN-D4": 140.1, "ωB97M(2)": 132.3, "CCSD(T)": 124.0}], "agreement": {"margin": 4.0, "all methods": {"on_each_member's_sign": {"agree": 3, "disagree": 0}, "on_each_pair's_order": {"agree": 3, "disagree": 0}}, "PBE0-D3(BJ) against ωB97M-V": {"on_each_member's_sign": {"agree": 3, "disagree": 0}, "on_each_pair's_order": {"agree": 3, "disagree": 0}, "mean_difference": 14.8, "mean_absolute_difference_as_percent_of_the_mean_size": 7.7, "mean_absolute_difference_in_changes_between_members_as_percent_of_their_mean_size": 7.5}, "r²SCAN-D4 against ωB97M-V": {"on_each_member's_sign": {"agree": 3, "disagree": 0}, "on_each_pair's_order": {"agree": 3, "disagree": 0}, "mean_difference": 20.3, "mean_absolute_difference_as_percent_of_the_mean_size": 10.5, "mean_absolute_difference_in_changes_between_members_as_percent_of_their_mean_size": 10.2}, "ωB97M(2) against ωB97M-V": {"on_each_member's_sign": {"agree": 3, "disagree": 0}, "on_each_pair's_order": {"agree": 3, "disagree": 0}, "mean_difference": 6.4, "mean_absolute_difference_as_percent_of_the_mean_size": 3.3, "mean_absolute_difference_in_changes_between_members_as_percent_of_their_mean_size": 5.5}, "CCSD(T) against ωB97M-V": {"on_each_member's_sign": {"agree": 3, "disagree": 0}, "on_each_pair's_order": {"agree": 3, "disagree": 0}, "mean_difference": 0.567, "mean_absolute_difference_as_percent_of_the_mean_size": 2.0, "mean_absolute_difference_in_changes_between_members_as_percent_of_their_mean_size": 7.1}}}, {"quantity": "the saddle point's enthalpy over the separate reactants at 298 K, in kJ/mol", "methods_and_checks": ["Single points, in Gaussian bases, on PBE0-D3(BJ) structures, with shared vibrational and spin–orbit terms. CCSD(T) is in a triple-zeta basis, with MP2's correction to quadruple zeta. A member may never have been made. The check that follows covers only the members that are marked as within it. A check on 9 measured activation energies (of β-hydride elimination from alkyls of B, Al and Ga, and of the decay of SiH4, Si2H6 and GeH4) missed its marks, as only 5 gave a saddle in PBE0. With ωB97M-V added for such saddles, 9 of the same cases give one, and ωB97M-V is off by a mean of 10 kJ/mol (6.3%), and most on Si2H6, whose saddle lies under its products. Its changes between like molecules are 83% off, and too few are clear for a verdict."], "members": [{"member": "SiH3(SH)", "note": "In enthalpy the saddle lies below the separate products, so parting those takes more than this barrier.", "ωB97M-V": 263.2, "PBE0-D3(BJ)": 248.3, "r²SCAN-D4": 245.1, "ωB97M(2)": 269.5, "CCSD(T)": 263.9}, {"member": "GeH3(SH)", "ωB97M-V": 208.8, "PBE0-D3(BJ)": 192.6, "r²SCAN-D4": 183.8, "ωB97M(2)": 214.9, "CCSD(T)": 203.1}, {"member": "SnH3(SH)", "ωB97M-V": 193.3, "PBE0-D3(BJ)": 171.6, "r²SCAN-D4": 161.0, "ωB97M(2)": 194.6, "CCSD(T)": 180.6}], "agreement": {"margin": 4.0, "all methods": {"on_each_member's_sign": {"agree": 3, "disagree": 0}, "on_each_pair's_order": {"agree": 3, "disagree": 0}}, "PBE0-D3(BJ) against ωB97M-V": {"on_each_member's_sign": {"agree": 3, "disagree": 0}, "on_each_pair's_order": {"agree": 3, "disagree": 0}, "mean_difference": -17.6, "mean_absolute_difference_as_percent_of_the_mean_size": 7.9, "mean_absolute_difference_in_changes_between_members_as_percent_of_their_mean_size": 9.7}, "r²SCAN-D4 against ωB97M-V": {"on_each_member's_sign": {"agree": 3, "disagree": 0}, "on_each_pair's_order": {"agree": 3, "disagree": 0}, "mean_difference": -25.1, "mean_absolute_difference_as_percent_of_the_mean_size": 11.3, "mean_absolute_difference_in_changes_between_members_as_percent_of_their_mean_size": 20.3}, "ωB97M(2) against ωB97M-V": {"on_each_member's_sign": {"agree": 3, "disagree": 0}, "on_each_pair's_order": {"agree": 3, "disagree": 0}, "mean_difference": 4.57, "mean_absolute_difference_as_percent_of_the_mean_size": 2.1, "mean_absolute_difference_in_changes_between_members_as_percent_of_their_mean_size": 7.2}, "CCSD(T) against ωB97M-V": {"on_each_member's_sign": {"agree": 3, "disagree": 0}, "on_each_pair's_order": {"agree": 3, "disagree": 0}, "mean_difference": -5.9, "mean_absolute_difference_as_percent_of_the_mean_size": 2.9, "mean_absolute_difference_in_changes_between_members_as_percent_of_their_mean_size": 19.2}}}]}